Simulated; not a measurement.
{"formula": "TlPb2YBr8", "space_group": "P2/m", "property": "Bader charges", "method": {"name": "r²SCAN+rVV10, with Bader's analysis of the density", "program": "our DFT code", "known_error": "In our tests on over 100 crystals, our DFT code's and VASP's mean charges of an element differed by 0.01 e in the median, and by about 0.3 e at most, in perchlorates, where our DFT code's match a calculation with all the electrons."}, "notes": ["Sites are numbered by element in the order of the structure's list, and are given only where an element's atoms differ by 0.05 e or more.", "A Bader charge is not an oxidation state: in a salt it's usually smaller, and in an alloy it also counts how the atoms share the space.", "Our own script averages the atoms' charges, and gives any maximum of the density on a bond between two like atoms of a non-metal or metalloid to those atoms.", "The values leave out spin–orbit coupling.", "The remaining notes are on the crystal's structure and ground state.", "The gap of a halide in r²SCAN+rVV10 is typically 25 to 35% too narrow, by our tests.", "With spin–orbit coupling a gap in r²SCAN+rVV10 is usually too narrow, so it needn't be nearer the real one than the gap without."], "structure": {"cell": {"a": 6.733, "b": 9.066, "c": 7.085, "beta": 90.71}, "sites": [["Tl", "1a", 0, 0, 0], ["Pb", "2l", 0.5, 0.2499, 0.5], ["Y", "1b", 0, 0.5, 0], ["Br", "2m", 0.2558, 0, 0.6234], ["Br", "2n", 0.2267, 0.5, 0.6672], ["Br", "4o", 0.2516, 0.2819, 0.1434]], "relaxed_in": "r²SCAN+rVV10", "starting_structure": "a calculated one from the Alexandria database"}, "values": {"mean_charges_e": {"Tl": 0.7, "Pb": 1.23, "Y": 2.1, "Br": -0.66}, "charges_of_unlike_sites_e": {"Br1": -0.6, "Br2": -0.68, "Br3": -0.68}, "mean_basin_volumes_Å3": {"Tl": 31.7, "Pb": 26.0, "Y": 14.9, "Br": 40.5}}, "ground_state": {"method": "r²SCAN+rVV10", "program": "our DFT code", "energy_above_hull_meV_per_atom": 63, "magnetic_order": "none"}, "notes_on_the_results": {"notes": ["The basins leave out 2% of the cell, where the density is under 0.001 electrons per bohr³."]}, "run_times": {"this_property": ["Our DFT code, r²SCAN+rVV10 single point with Bader charges (12 atoms, 96 k-points): 13 s on 16 vCPUs (Intel Xeon)."]}}